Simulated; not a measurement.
{"series": "BF3* → BF2* + F*, on the clean faces of conductors", "what_changes": "the face", "about": "These values are gathered from the members' own records, and the series may have further members that aren't given here. A pair of members is compared in the methods that have both. The methods disagree on it if two put it in opposite orders, each by more than any stated margin, and it's otherwise too close to tell if one is within that margin. Signs are counted likewise. A percentage is null where the mean size is within the margin. Agreement between methods doesn't show that they're right.", "quantities": [{"quantity": "the reaction's energy, in eV", "methods_and_checks": ["Plane-wave PAW DFT. rev-vdW-DF2 made the structures and vibrations, from starts that learned potentials proposed, and r²SCAN+rVV10, optB88-vdW and RPBE are single points on those structures. optB88-vdW is close kin to rev-vdW-DF2, so their agreement shows little, and RPBE has no dispersion, so it binds large fragments too weakly. A star marks what is adsorbed. Each fragment is alone in its cell on a clean face, where a film that grows is crowded and rough. Energies are electronic, with no zero-point energy unless they say so. Against 9 binding energies of H, O and small molecules on Ru, Rh and Ir, derived from measurements, the mean absolute error was 0.33 eV (29% of the mean size) in rev-vdW-DF2, 0.49 (43%) in r²SCAN+rVV10, 0.33 (29%) in optB88-vdW and 0.29 (25%) in RPBE. In rev-vdW-DF2, all of them were too strong. RPBE's error is mostly that of NH₃ and two alkanes, which it binds too weakly or not at all. In rev-vdW-DF2, 7 differences between them of over 0.2 eV (0.61 on average) were 25% off, and 100% had the right sign. So rev-vdW-DF2 missed our pass mark (0.2 eV and 25%, with differences under 50% off and 85% right in sign). Trends between faces are barely tested. No measured case had a halogen, a precursor or a large ligand, or was on Mo or a compound."], "members": [{"member": "Ir(100)", "rev-vdW-DF2": 0.46, "r²SCAN+rVV10": 0.29, "optB88-vdW": 0.49, "RPBE": 0.78}, {"member": "Ir(111)", "rev-vdW-DF2": 0.82, "r²SCAN+rVV10": 0.73, "optB88-vdW": 0.83, "RPBE": 1.04}, {"member": "Ir(211)", "rev-vdW-DF2": 0.08, "r²SCAN+rVV10": -0.06, "optB88-vdW": 0.13, "RPBE": 0.24}, {"member": "Mo(110)", "rev-vdW-DF2": 0.1, "r²SCAN+rVV10": 0.11, "optB88-vdW": 0.06, "RPBE": 0.06}, {"member": "Mo(111)", "rev-vdW-DF2": 0.18, "r²SCAN+rVV10": 0.24, "optB88-vdW": 0.18, "RPBE": 0.0}, {"member": "Mo(321)", "rev-vdW-DF2": -0.55, "r²SCAN+rVV10": -0.56, "optB88-vdW": -0.56, "RPBE": -0.49}, {"member": "Pt(111)", "rev-vdW-DF2": 1.27, "r²SCAN+rVV10": 1.15, "optB88-vdW": 1.3, "RPBE": 1.49}, {"member": "Rh(100)", "rev-vdW-DF2": 0.54, "r²SCAN+rVV10": 0.36, "optB88-vdW": 0.56, "RPBE": 0.88}, {"member": "Rh(111)", "rev-vdW-DF2": 0.94, "r²SCAN+rVV10": 0.79, "optB88-vdW": 0.96, "RPBE": 1.24}, {"member": "Rh(211)", "rev-vdW-DF2": 0.27, "r²SCAN+rVV10": 0.09, "optB88-vdW": 0.32, "RPBE": 0.59}, {"member": "Ru(0001)", "rev-vdW-DF2": 0.52, "r²SCAN+rVV10": 0.38, "optB88-vdW": 0.56, "RPBE": 0.88}, {"member": "W(110)", "rev-vdW-DF2": 0.15, "r²SCAN+rVV10": 0.21, "optB88-vdW": 0.12, "RPBE": 0.09}], "agreement": {"margin": 0.05, "all methods but RPBE": {"on_each_member's_sign": {"agree": 11, "disagree": 1}, "on_each_pair's_order": {"agree": 56, "disagree": 3, "too_close_to_tell": 7}}, "all methods": {"on_each_member's_sign": {"agree": 10, "disagree": 1, "too_close_to_tell": 1}, "on_each_pair's_order": {"agree": 55, "disagree": 7, "too_close_to_tell": 4}}, "r²SCAN+rVV10 against rev-vdW-DF2": {"on_each_member's_sign": {"agree": 11, "disagree": 1}, "on_each_pair's_order": {"agree": 58, "disagree": 2, "too_close_to_tell": 6}, "mean_difference": -0.0875, "mean_absolute_difference_as_percent_of_the_mean_size": 22.3, "mean_absolute_difference_in_changes_between_members_as_percent_of_their_mean_size": 19.3}, "optB88-vdW against rev-vdW-DF2": {"on_each_member's_sign": {"agree": 12, "disagree": 0}, "on_each_pair's_order": {"agree": 60, "disagree": 0, "too_close_to_tell": 6}, "mean_difference": 0.0142, "mean_absolute_difference_as_percent_of_the_mean_size": 5.6, "mean_absolute_difference_in_changes_between_members_as_percent_of_their_mean_size": 6.3}, "RPBE against rev-vdW-DF2": {"on_each_member's_sign": {"agree": 11, "disagree": 0, "too_close_to_tell": 1}, "on_each_pair's_order": {"agree": 59, "disagree": 3, "too_close_to_tell": 4}, "mean_difference": 0.168, "mean_absolute_difference_as_percent_of_the_mean_size": 43.9, "mean_absolute_difference_in_changes_between_members_as_percent_of_their_mean_size": 38.3}}}, {"quantity": "the barrier, as the rise from the reactants to the highest of them, the top and the products, in eV", "methods_and_checks": ["Plane-wave PAW DFT. rev-vdW-DF2 made the structures and vibrations, from starts that learned potentials proposed, and r²SCAN+rVV10, optB88-vdW and RPBE are single points on those structures. optB88-vdW is close kin to rev-vdW-DF2, so their agreement shows little, and RPBE has no dispersion, so it binds large fragments too weakly. A star marks what is adsorbed. Each fragment is alone in its cell on a clean face, where a film that grows is crowded and rough. Energies are electronic, with no zero-point energy unless they say so. Against 15 barriers of small molecules on Ru, Rh, Ir and NiAl, derived from measurements (three are those of functionals that match molecular beams, one of them RPBE), the mean absolute error was 0.41 eV (46% of the mean size) in rev-vdW-DF2, 0.50 (55%) in r²SCAN+rVV10, 0.35 (39%) in optB88-vdW and 0.16 (18%) in RPBE. On average rev-vdW-DF2 put the 7 from the gas 0.56 eV (77%) too low, the 5 splittings on the surface 0.29 eV (31%) too low and the 3 recombinations 0.28 eV (22%) too high. In rev-vdW-DF2, 29 differences between them of over 0.2 eV (0.87 on average) were 58% off, and 86% had the right sign. So rev-vdW-DF2 missed our pass mark (0.2 eV and 25%, with differences under 50% off and 85% right in sign). RPBE met it. Trends between faces are barely tested. No measured case had a halogen, a precursor or a large ligand, or was on Mo or a silicide."], "members": [{"member": "Ir(100)", "rev-vdW-DF2": 0.67, "r²SCAN+rVV10": 0.59, "optB88-vdW": 0.69, "RPBE": 0.99}, {"member": "Ir(111)", "rev-vdW-DF2": 0.82, "r²SCAN+rVV10": 0.73, "optB88-vdW": 0.83, "RPBE": 1.14}, {"member": "Ir(211)", "rev-vdW-DF2": 0.35, "r²SCAN+rVV10": 0.29, "optB88-vdW": 0.39, "RPBE": 0.52}, {"member": "Mo(110)", "rev-vdW-DF2": 0.37, "r²SCAN+rVV10": 0.39, "optB88-vdW": 0.35, "RPBE": 0.4}, {"member": "Mo(111)", "rev-vdW-DF2": 0.33, "r²SCAN+rVV10": 0.38, "optB88-vdW": 0.32, "RPBE": 0.25}, {"member": "Mo(321)", "rev-vdW-DF2": 0.22, "r²SCAN+rVV10": 0.24, "optB88-vdW": 0.21, "RPBE": 0.42}, {"member": "Pt(111)", "rev-vdW-DF2": 1.4, "r²SCAN+rVV10": 1.28, "optB88-vdW": 1.44, "RPBE": 1.69}, {"member": "Rh(100)", "rev-vdW-DF2": 0.74, "r²SCAN+rVV10": 0.57, "optB88-vdW": 0.75, "RPBE": 1.14}, {"member": "Rh(111)", "rev-vdW-DF2": 1.06, "r²SCAN+rVV10": 0.94, "optB88-vdW": 1.07, "RPBE": 1.41}, {"member": "Rh(211)", "rev-vdW-DF2": 0.66, "r²SCAN+rVV10": 0.56, "optB88-vdW": 0.67, "RPBE": 0.94}, {"member": "Ru(0001)", "rev-vdW-DF2": 0.67, "r²SCAN+rVV10": 0.57, "optB88-vdW": 0.7, "RPBE": 1.05}, {"member": "W(110)", "rev-vdW-DF2": 0.32, "r²SCAN+rVV10": 0.4, "optB88-vdW": 0.29, "RPBE": 0.26}], "agreement": {"margin": 0.05, "all methods but RPBE": {"on_each_member's_sign": {"agree": 12, "disagree": 0}, "on_each_pair's_order": {"agree": 53, "disagree": 2, "too_close_to_tell": 11}}, "all methods": {"on_each_member's_sign": {"agree": 12, "disagree": 0}, "on_each_pair's_order": {"agree": 49, "disagree": 5, "too_close_to_tell": 12}}, "r²SCAN+rVV10 against rev-vdW-DF2": {"on_each_member's_sign": {"agree": 12, "disagree": 0}, "on_each_pair's_order": {"agree": 53, "disagree": 0, "too_close_to_tell": 13}, "mean_difference": -0.0558, "mean_absolute_difference_as_percent_of_the_mean_size": 13.3, "mean_absolute_difference_in_changes_between_members_as_percent_of_their_mean_size": 23.1}, "optB88-vdW against rev-vdW-DF2": {"on_each_member's_sign": {"agree": 12, "disagree": 0}, "on_each_pair's_order": {"agree": 56, "disagree": 0, "too_close_to_tell": 10}, "mean_difference": 0.00833, "mean_absolute_difference_as_percent_of_the_mean_size": 3.2, "mean_absolute_difference_in_changes_between_members_as_percent_of_their_mean_size": 6.7}, "RPBE against rev-vdW-DF2": {"on_each_member's_sign": {"agree": 12, "disagree": 0}, "on_each_pair's_order": {"agree": 53, "disagree": 2, "too_close_to_tell": 11}, "mean_difference": 0.217, "mean_absolute_difference_as_percent_of_the_mean_size": 37.8, "mean_absolute_difference_in_changes_between_members_as_percent_of_their_mean_size": 48.6}}}]}